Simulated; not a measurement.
{"formula": "CdBeTe2", "space_group": "I-42d", "property": "surface energy and band edges", "of": {"face": "(1 0 2)", "termination": "Te, with Cd2Be2Te2 at 0.21 Å beneath it as cut"}, "method": {"name": "r²SCAN+rVV10 on a slab, with HSE06 for the band edges that are marked so", "program": "dft", "known_error": "In our tests on ten faces, ionisation energies were on average 0.4 eV off in HSE06 and 0.8 in r²SCAN, and up to 1.1 and 1.7 too low (MgO), and seven faces' affinities 0.3 and 0.4 eV off on average, and up to 0.9 and 1.2; the surface energy is untested."}, "notes": ["The cut breaks 3.8 Be–Te (2.46 Å) and 3.8 Cd–Te (2.81 Å) bonds per nm², for the two new faces together.", "The slab is bare and stoichiometric. A learned potential (PET-OMat) chose its cut and starting positions, from which r²SCAN+rVV10 relaxed it, with its middle held. A reconstruction may have been missed.", "The remaining notes are on the crystal's structure and ground state.", "The gap in r²SCAN+rVV10 is typically 20 to 30% too narrow, by our tests.", "With spin–orbit coupling a gap in r²SCAN+rVV10 is usually too narrow, so it needn't be nearer the real one than the gap without."], "structure": {"cell": {"a": 6.141, "c": 11.774}, "sites": [["Cd", "4a", 0, 0, 0], ["Be", "4b", 0, 0, 0.5], ["Te", "8d", 0.3002, 0.25, 0.125]], "relaxed_in": "r²SCAN+rVV10", "starting_structure": "a calculated one from the Alexandria database", "slab": {"atoms": 64, "thickness_A": 17.0, "surface_cell": {"a": 6.14, "b": 17.01, "gamma": 90.0}}}, "values": {"surface_energy_J_per_m2": 0.45, "ionisation_energy_eV": 5.51, "electron_affinity_eV": 3.21, "ionisation_energy_hse06_eV": 5.73, "electron_affinity_hse06_eV": 2.99, "gap_at_face_eV": 2.3, "tensile_surface_stress_averaged_over_directions_N_per_m": 0.3, "outer_atoms_move_out_from_slab_middle_A": {"Te": 0.18}}, "ground_state": {"method": "r²SCAN+rVV10", "program": "dft", "energy_above_hull_meV_per_atom": 18, "magnetic_order": "none"}, "notes_on_the_results": {"notes": ["The values leave out spin–orbit coupling, which takes the crystal's gap from 2.30 to 2.04 eV, and can move both band edges."]}, "run_times": {"this_property": ["The learned potential PET-OMat, first guess at the structure, which DFT may not use (8 atoms): 10 s on 4 vCPUs (AMD EPYC).", "The learned potential PET-OMat, screening and relaxations of candidate slabs, 3 runs (at most 128 atoms): from 27 s (1 face) to 5.2 min (13 faces) on 16 vCPUs (AMD EPYC), summing to 7.2 min.", "r²SCAN+rVV10 relaxation in a fixed cell, 6 runs (cell with vacuum): from 21 s (24 atoms, 9 k-points, 4 steps) to 1.9 min (48 atoms, 6 k-points, 16 steps) on 16 vCPUs (AMD EPYC), summing to 5.5 min.", "r²SCAN+rVV10 single point, 7 runs: from 10 s (8 atoms, 54 k-points) to 43 s (48 atoms, 2 k-points, cell with vacuum) on 4 vCPUs (AMD EPYC), summing to 3.4 min.", "r²SCAN+rVV10 single point, 5 runs (cell with vacuum): from 24 s (40 atoms, 9 k-points) to 50 s (64 atoms, 8 k-points) on 16 vCPUs (AMD EPYC), summing to 3.0 min.", "r²SCAN+rVV10 single point with band energies, 3 runs (cell with vacuum): from 54 s (40 atoms, 9 k-points, bands at 20 k-points) to 2.2 min (64 atoms, 8 k-points, bands at 14 k-points) on 16 vCPUs (AMD EPYC), summing to 5.2 min.", "r²SCAN+rVV10 single point with band energies, 2 runs (8 atoms, bands at 1 k-point): 10 s (32 k-points) and 11 s (75 k-points) on 4 vCPUs (AMD EPYC).", "HSE06 single point with band energies (8 atoms, 75 k-points, bands at 3 k-points): 24 s on 16 vCPUs (AMD EPYC).", "HSE06 single point, 3 runs (cell with vacuum): from 33 s (24 atoms, 4 k-points) to 61 s (48 atoms, 2 k-points) on 16 vCPUs (AMD EPYC), summing to 2.4 min.", "Together these used 6.6 vCPU-hours.", "These runs were for 3 cuts of its faces together."]}}